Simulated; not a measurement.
{"material": "amorphous Si₇₇B₂₃ oxynitride with 48% N", "nominal_atomic_percent": {"B": 9.13, "N": 28.95, "O": 31.37, "Si": 30.55}, "how_its_cells_were_made": "The learned potential PET-MAD-S 1.6 cooled 6 melts of about 101 atoms (starting temperature 4100 to 4400 K) at 110 to 120 K/ps, with its pressure corrected to DFT's, to 45% of their starting temperature, and then to 300 K in a few ps. VASP, in r²SCAN+rVV10 without spin, then relaxed each glass's atoms and volume at 0 K. Springs kept the hot anions from pairing. So fast a quench leaves more disorder than a real glass has, and the composition may really crystallise or unmix.", "caution": "Some of these results are doubtful; see the notes after them.", "cell": "Number 5 of 6. One cell's values scatter about the glass's.", "atoms_in_the_cell": {"B": 9, "N": 29, "O": 30, "Si": 30}, "structure": {"method": "A learned potential's quench, last relaxed in r²SCAN+rVV10 by our DFT code.", "cubic_cell_side_angstrom": 10.689, "positions_angstrom": {"B": [[9.95, 9.05, 8.81], [3.48, 1.09, 4.84], [8.36, 1.59, 10.54], [1.96, 5.36, 4.55], [2.53, 4.82, 6.86], [1.78, 9.19, 9.35], [0.08, 8.92, 3.19], [4.85, 6.06, 0.34], [7.74, 9.04, 9.04]], "N": [[8.78, 8.3, 9.47], [5.49, 2.79, 1.71], [8.8, 0.65, 5.89], [8.23, 2.57, 0.92], [8.31, 7.19, 1.41], [4.34, 7.88, 8.43], [7.67, 5.85, 5.47], [4.41, 1.93, 4.2], [5.61, 4.26, 4.1], [5.16, 9.76, 10.46], [2.99, 10.54, 4.28], [3.1, 1.38, 6.3], [6.84, 1.51, 3.91], [0.42, 1.61, 7.6], [7.92, 4.7, 2.65], [2.83, 8.29, 6.02], [6.98, 1.13, 10.37], [8.38, 4.31, 7.98], [9.59, 2.61, 3.59], [1.42, 8.82, 3.5], [9.5, 9.12, 3.0], [1.38, 1.29, 10.13], [1.14, 4.64, 3.59], [9.62, 9.76, 7.63], [7.8, 5.6, 10.38], [3.64, 5.72, 7.02], [7.04, 9.97, 8.36], [5.64, 5.5, 1.43], [7.62, 3.34, 5.34]], "O": [[0.09, 3.65, 9.55], [4.05, 8.82, 2.24], [2.19, 10.64, 1.62], [6.28, 3.63, 9.83], [9.92, 4.38, 5.65], [4.93, 0.33, 2.06], [10.22, 4.18, 1.41], [6.89, 9.38, 1.89], [4.81, 1.1, 8.73], [4.87, 7.42, 0.37], [5.7, 2.03, 6.51], [1.71, 4.87, 0.67], [7.16, 7.7, 3.72], [6.13, 5.76, 8.23], [0.43, 9.0, 9.47], [0.73, 10.23, 5.78], [5.3, 7.28, 5.5], [3.46, 4.45, 2.4], [2.58, 8.66, 10.33], [4.7, 10.11, 6.86], [2.31, 3.63, 7.5], [9.4, 1.32, 9.71], [2.39, 9.72, 8.23], [7.52, 8.67, 6.09], [4.22, 5.52, 9.91], [10.41, 6.24, 10.33], [1.05, 2.5, 5.23], [1.78, 2.52, 2.01], [1.63, 5.12, 5.86], [3.04, 6.18, 4.33]], "Si": [[1.74, 2.3, 6.7], [7.2, 4.75, 9.02], [5.86, 2.67, 4.99], [2.8, 9.72, 2.79], [1.93, 9.44, 5.07], [8.92, 6.88, 10.53], [0.22, 4.74, 0.04], [3.74, 6.85, 5.65], [8.33, 1.87, 4.63], [4.54, 1.06, 7.13], [8.46, 4.53, 6.39], [5.96, 0.2, 9.46], [4.17, 8.46, 10.02], [8.09, 9.99, 6.82], [7.34, 5.75, 1.36], [6.56, 2.65, 0.41], [10.36, 0.33, 6.72], [0.15, 2.02, 9.28], [8.05, 8.41, 2.55], [5.48, 1.54, 2.9], [1.93, 4.16, 2.13], [5.34, 9.58, 1.5], [7.24, 4.71, 4.24], [6.93, 7.37, 5.28], [0.07, 3.58, 4.52], [8.99, 3.43, 2.15], [5.04, 4.27, 2.46], [4.58, 6.14, 8.4], [3.6, 9.01, 7.36], [1.77, 1.32, 0.97]]}}, "density": {"method": "The volume that VASP's r²SCAN+rVV10 gave after the learned potential's quench.", "known_error": "It was 4% from the measured density (root mean square) in 45 oxide glasses and dense films.", "g_per_cm3": 2.48}, "thermal_conductivity": {"method": "Calculated by the harmonic theory of Allen and Feldman, in r²SCAN+rVV10 without spin, by our plane-wave PAW DFT code. That relaxed the cell's atoms again at its volume, to 0.003 eV/Å, and found its force constants by perturbation theory, at 500 eV and Γ. They were interpolated to 4×4×4 wavevectors, with the long-ranged forces of the Born charges. A mode's diffusivity sums its couplings to the others by the heat flux, and we gave that sum's delta function a Gaussian's standard deviation of 1.8 meV, which is four spacings of the lower half of the modes. The modes have Bose–Einstein statistics, and the structure is frozen at every temperature. Anharmonicity, the long free paths of sound waves, any electrons' heat and a film's interfaces are left out.", "known_error": "It usually reads low, and it failed its check on films. For about 55 bulk oxide glasses at room temperature, it gave a median 0.8 of the measured value, and 0.65 to 1.1 for eight in ten. About a quarter of those were measured as diffusivities, which we multiplied by our own heat capacities. For 19 oxide and nitride films the median was 0.8 too, but that range was 0.5 to 1.6, and it predicted the changes between one laboratory's films no better than assuming none. In–Zn and In–Ga–Zn oxides read 0.45 to 0.75, and no oxide of Hf or Zr could be checked. Other temperatures are nearly unchecked, and the cold values can be much lower still, as Si₃N₄'s was at 100 K.", "at_300_k_w_per_m_k": 1.02, "along_x_y_and_z_at_300_k_w_per_m_k": [1.07, 0.885, 1.11], "by_temperature_w_per_m_k": {"100 K": 0.424, "150 K": 0.641, "200 K": 0.803, "250 K": 0.925, "300 K": 1.02, "400 K": 1.15, "500 K": 1.23, "600 K": 1.28}}, "dielectric_response": {"method": "Perturbation theory in r²SCAN+rVV10 by our DFT code, on a shifted 2×2×2 mesh, with the ions' part from the harmonic modes at Γ. One soft mode can dominate that part in a cell.", "known_error": "These weren't themselves checked against measurements. In 356 oxide cells both constants were a median 2% above those of a method in VASP, whose static constant erred by about 25% against measured oxides. That one was 1.6 to 1.8 times too high for five of nine films with much La or Zr, and only 0.4 to 0.6 of the four highest measured constants, those of Nb₂O₅, SrTa₂O₆, LaLuO₃ and a bismuth borate.", "electronic_dielectric_constant": 2.94, "static_dielectric_constant": 5.47, "mean_born_charges_e": {"B": 2.09, "N": -2.13, "O": -1.8, "Si": 3.23}}, "notes_on_the_results": {"caution": ["In this cell, as last relaxed in r²SCAN+rVV10 by our DFT code, boron has only two neighbours within 2 Å at 2 of 9 sites. The learned potential's fast quench often leaves such atoms, which a real glass needn't have. In r²SCAN+rVV10, cells with them typically have a harmonic mode at 1,800 to 2,100 cm⁻¹, which cells without them lack."]}, "run_times": ["r²SCAN+rVV10 relaxation, perturbation theory with a field and Allen–Feldman sums in our DFT code (98 atoms): 439 s on 16 vCPUs (AMD EPYC)."]}